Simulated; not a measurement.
{"formula": "Pr2O2Te", "space_group": "I4/mmm", "property": "Seebeck coefficient against doping and temperature", "of": {"carriers": "electrons"}, "method": {"name": "Boltzmann equation at a constant relaxation time, on HSE06's bands without spin–orbit coupling, as our own script fitted them to its levels and r²SCAN's", "program": "Our DFT code and BoltzTraP2 26.3.1", "known_error": "In our only tests with gaps over 1 eV in r²SCAN, on three oxides and TiCoSb, whose gaps reach 2.2 eV, it fell short of all 14 measured coefficients, typically by a third. Those tests were with spin–orbit coupling."}, "notes": ["BoltzTraP2 interpolated the bands from 437 k-points that symmetry leaves distinct, and misses further points near the edges by about 1 meV.", "Each mass is that of one parabolic band with as many electrons and the same conductivity or Seebeck coefficient.", "While one sign of carrier conducts, the coefficient depends on how the relaxation time changes with energy, and not on its length. The second set of values has scattering in proportion to the density of states, which in doped crystals missed measurements by more, nearly always falling short, and sometimes had the wrong sign.", "Doping only moves the Fermi level in the static crystal's bands, which is crude at 10²¹ per cm³. Phonon drag and polarons are left out, and whether the crystal can be so doped or so heated isn't calculated.", "The remaining notes are on the crystal's structure and ground state.", "Pr is calculated as trivalent, with its 4f electrons held in the core, so their moment and levels are left out. Its PAW file is pslibrary's, regenerated with an added f projector that was set by agreement with VASP.", "Pr's filled 4f level can really lie above the anions' bands, and narrow the gap greatly.", "The gap in r²SCAN is usually too narrow, unless a real 4f level lies inside it.", "With spin–orbit coupling a gap in r²SCAN is usually too narrow, so it needn't be nearer the real one than the gap without.", "The ground state's values with spin–orbit coupling are our DFT code's without it, plus the changes that VASP finds in r²SCAN, since our DFT code can't add it with our PAW files that hold 4f electrons in the core."], "caution": "Some of these results are doubtful; see the notes after them.", "structure": {"cell": {"a": 4.097, "c": 13.063}, "sites": [["Pr", "4e", 0, 0, 0.3406], ["O", "4d", 0, 0.5, 0.25], ["Te", "2a", 0, 0, 0]], "relaxed_in": "r²SCAN", "starting_structure": "a measured one from the Crystallography Open Database"}, "values": {"net_doping_per_cm3": [1e+18, 1e+19, 1e+20, 1e+21], "seebeck_coefficient_microvolt_per_K": {"300 K": [-718, -520, -320, -111], "600 K": [-760, -561, -362, -154], "900 K": [-784, -586, -386, -181]}, "seebeck_coefficient_with_scattering_by_density_of_states_microvolt_per_K": {"300 K": [-748, -550, -350, -136], "600 K": [-787, -588, -388, -175], "900 K": [-804, -605, -406, -195]}, "seebeck_coefficient_by_axis_microvolt_per_K": {"a": {"300 K": [-724, -525, -325, -114], "600 K": [-763, -564, -365, -156], "900 K": [-786, -588, -388, -182]}, "c": {"300 K": [-651, -452, -253, -53], "600 K": [-692, -494, -295, -92], "900 K": [-717, -519, -320, -118]}}, "conductivity_over_relaxation_time_1e18_per_ohm_m_s": {"300 K": [0.0089, 0.089, 0.9, 11], "600 K": [0.011, 0.11, 1.1, 12], "900 K": [0.012, 0.12, 1.2, 14]}, "conductivity_over_relaxation_time_by_axis_1e18_per_ohm_m_s": {"a": {"300 K": [0.012, 0.12, 1.3, 16], "600 K": [0.016, 0.16, 1.6, 18], "900 K": [0.018, 0.18, 1.8, 20]}, "c": {"300 K": [0.002, 0.02, 0.19, 1.3], "600 K": [0.0014, 0.014, 0.14, 1.1], "900 K": [0.0012, 0.011, 0.11, 0.94]}}, "fermi_level_above_the_conduction_band_bottom_eV": {"300 K": [-0.16, -0.1, -0.04, 0.06], "600 K": [-0.35, -0.23, -0.11, 0.05], "900 K": [-0.55, -0.37, -0.19, 0.04]}, "conductivity_mass_in_electron_masses": {"300 K": [3.2, 3.2, 3.1, 2.6], "600 K": [2.6, 2.6, 2.6, 2.3], "900 K": [2.3, 2.3, 2.3, 2.1]}, "seebeck_mass_in_electron_masses": {"300 K": [5.7, 5.7, 5.6, 4.1], "600 K": [3.9, 3.9, 3.9, 3.2], "900 K": [3.2, 3.2, 3.1, 2.7]}, "highest_power_factor_over_relaxation_time_1e10_W_per_m_K2_s": {"300 K": 15, "600 K": 30, "900 K": 44}, "doping_at_that_power_factor_per_cm3": {"300 K": 6e+20, "600 K": 9e+20, "900 K": 1e+21}, "seebeck_coefficient_at_that_power_factor_microvolt_per_K": {"300 K": -166, "600 K": -169, "900 K": -181}, "gap_of_these_bands_eV": 2.35}, "ground_state": {"method": "r²SCAN", "program": "our DFT code", "energy_above_hull_meV_per_atom": 0, "magnetic_order_without_4f_moments": "none"}, "notes_on_the_results": {"notes": ["The bands are r²SCAN's, corrected by a fit to HSE06's own levels at 60 k-points. Near the edges the fit misses a point that is left out of it by about 1 meV, on average.", "The bands have a gap of 2.35 eV, against a gap of 2.05 eV in r²SCAN. The 4f electrons of Pr are held in the core. That leaves out their moments, which would scatter the carriers, and their levels, which may lie in the gap and trap them.", "Within 0.3 eV of their bottom, the conduction bands have minima at the zone-boundary point k = (0.5, 0.5, 0) (2 valleys) and at the zone-boundary point k = (0, 0, 1) (one valley, 0.27 eV higher). Here k is in the reciprocal axes of the conventional cell. Valleys with a barrier of under 15 meV between them count as one.", "These bands leave out spin–orbit coupling, which our DFT code can't give with the PAW files that we made to hold 4f in the core. It would change the coefficient wherever it splits or moves a band's edge. In VASP's r²SCAN, the bands have a gap of 1.94 eV with it, and a gap of 2.06 eV without.", "The values without an axis are for grains of all orientations side by side. It can conduct under 5% as well along c as it does at best, so the coefficient there is of little use.", "The highest power factor is sought among the dopings of 10¹⁷ to 10²¹ per cm³ that give the coefficient the carriers' own sign, and leave the Fermi level within 0.5 eV of the gap. At 900 K it is still rising at one of those limits.", "The remaining notes are on the crystal's structure and ground state.", "The ground state's band edges weren't searched for again with spin–orbit coupling, so its gap with that may be too wide."]}, "run_times": {"this_property": ["Our DFT code, r²SCAN single point with band energies, 5 runs (5 atoms, 100 k-points): from 6 s (bands at 12 k-points) to 12 s (bands at 254 k-points) on 4 vCPUs (AMD EPYC), summing to 42 s.", "Gaussian-process model of a hybrid's correction to the bands, 3 runs: 2 s each on 4 vCPUs (AMD EPYC), summing to 6 s.", "Our DFT code, HSE06 single point with band energies, 2 runs (5 atoms, 75 k-points, light settings): 98 s (bands at 20 k-points) and 2.5 min (bands at 28 k-points) on 16 vCPUs (AMD EPYC).", "BoltzTraP2, band interpolation and Boltzmann transport (5 atoms, 5 bands, 437 irreducible k-points): 5 s on 4 vCPUs (AMD EPYC).", "BoltzTraP2, band interpolation and search for valleys (5 atoms, 5 bands, 437 irreducible k-points): 3 s on 4 vCPUs (AMD EPYC).", "Together these used 69 vCPU-minutes."]}}